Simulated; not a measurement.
{"formula": "Mg(CH2N5)2·4H2O", "space_group": "P-1", "property": "electric field gradients and quadrupole couplings", "method": {"name": "r²SCAN+rVV10", "program": "dft", "known_error": "In our tests on 74 crystals, 83 quadrupole couplings of various elements lay typically 10% from the measured ones, and within 25% four times in five, though small ones can be far off."}, "notes": ["The gradients are for atoms at rest. Vzz is the tensor's principal value of largest size. A coupling is the size of eQVzz/h, for the isotope's tabulated quadrupole moment Q (Stone, IAEA, INDC(NDS)-0833, 2021). A site's number counts its element's sites in the structure's order.", "Our tests had no ²H, and no ¹⁴N in a molecule. Where water or a CH₃, NH₃ or NH₄ group turns, a measured coupling is an average, and can be far smaller.", "The remaining notes are on the crystal's structure and ground state.", "In a crystal of molecules, the gap in r²SCAN+rVV10 was typically 35 to 45% narrower than by G₀W₀ in our tests."], "caution": "Some of these results are doubtful; see the notes after them.", "values": {"sites": {"Mg": {"Vzz_1e21_V_per_m2": 0.42, "asymmetry": 0.53, "isotope": "25Mg", "quadrupole_coupling_size_MHz": 2.03, "highest_NQR_line_MHz": 0.579}, "C": {"Vzz_1e21_V_per_m2": 1.44, "asymmetry": 0.2}, "O1": {"Vzz_1e21_V_per_m2": -13.8, "asymmetry": 0.76, "isotope": "17O", "quadrupole_coupling_size_MHz": 8.55, "highest_NQR_line_MHz": 2.35}, "O2": {"Vzz_1e21_V_per_m2": -12.6, "asymmetry": 0.78, "isotope": "17O", "quadrupole_coupling_size_MHz": 7.79, "highest_NQR_line_MHz": 2.14}, "N1": {"Vzz_1e21_V_per_m2": -7.54, "asymmetry": 0.82, "Vzz_axis": "at 53° to its shortest bond (to N)", "isotope": "14N", "quadrupole_coupling_size_MHz": 3.73, "highest_NQR_line_MHz": 3.56}, "N2": {"Vzz_1e21_V_per_m2": 6.79, "asymmetry": 1.0, "isotope": "14N", "quadrupole_coupling_size_MHz": 3.35, "highest_NQR_line_MHz": 3.35}, "N3": {"Vzz_1e21_V_per_m2": -7.95, "asymmetry": 0.43, "Vzz_axis": "at 75° to the line to its nearest atom, an H", "isotope": "14N", "quadrupole_coupling_size_MHz": 3.93, "highest_NQR_line_MHz": 3.37}, "N4": {"Vzz_1e21_V_per_m2": 6.51, "asymmetry": 0.86, "Vzz_axis": "at 26° to its shortest bond (to N)", "isotope": "14N", "quadrupole_coupling_size_MHz": 3.22, "highest_NQR_line_MHz": 3.11}, "N5": {"Vzz_1e21_V_per_m2": -8.45, "asymmetry": 0.58, "Vzz_axis": "at 52° to its shortest bond (to N)", "isotope": "14N", "quadrupole_coupling_size_MHz": 4.18, "highest_NQR_line_MHz": 3.74}, "H1": {"Vzz_1e21_V_per_m2": 3.52, "asymmetry": 0.14, "isotope": "2H", "quadrupole_coupling_size_MHz": 0.243, "highest_NQR_line_MHz": 0.191}, "H2": {"Vzz_1e21_V_per_m2": 3.16, "asymmetry": 0.13, "isotope": "2H", "quadrupole_coupling_size_MHz": 0.218, "highest_NQR_line_MHz": 0.171}, "H3": {"Vzz_1e21_V_per_m2": 3.76, "asymmetry": 0.13, "isotope": "2H", "quadrupole_coupling_size_MHz": 0.26, "highest_NQR_line_MHz": 0.204}, "H4": {"Vzz_1e21_V_per_m2": 2.94, "asymmetry": 0.18, "isotope": "2H", "quadrupole_coupling_size_MHz": 0.203, "highest_NQR_line_MHz": 0.161}, "H5": {"Vzz_1e21_V_per_m2": 2.88, "asymmetry": 0.17, "isotope": "2H", "quadrupole_coupling_size_MHz": 0.199, "highest_NQR_line_MHz": 0.158}, "H6": {"Vzz_1e21_V_per_m2": 3.05, "asymmetry": 0.12, "isotope": "2H", "quadrupole_coupling_size_MHz": 0.211, "highest_NQR_line_MHz": 0.165}}}, "structure": {"cell": {"a": 5.857, "b": 7.367, "c": 7.061, "alpha": 105.92, "beta": 110.98, "gamma": 107.17}, "sites": [["Mg", "1a", 0, 0, 0], ["C", "2i", 0.0298, 0.4323, 0.6957], ["O", "2i", 0.2834, 0.0297, 0.2959], ["O", "2i", 0.2868, 0.1038, 0.9015], ["N", "2i", 0.0443, 0.3179, 0.1502], ["N", "2i", 0.1549, 0.637, 0.8294], ["N", "2i", 0.1554, 0.3148, 0.6334], ["N", "2i", 0.2361, 0.6481, 0.364], ["N", "2i", 0.2745, 0.4851, 0.2639], ["H", "2i", 0.0365, 0.1971, 0.4763], ["H", "2i", 0.2455, 0.1827, 0.8116], ["H", "2i", 0.2927, 0.9019, 0.3036], ["H", "2i", 0.3446, 0.4039, 0.6594], ["H", "2i", 0.4653, 0.147, 0.4083], ["H", "2i", 0.4851, 0.182, 0.0041]], "relaxed_in": "r²SCAN+rVV10", "starting_structure": "a calculated one from the Materials Cloud three-dimensional crystals database, as copied in the data set Massive Atomic Diversity"}, "ground_state": {"method": "r²SCAN+rVV10", "program": "dft", "energy_above_hull_meV_per_atom": 137, "magnetic_order": "none"}, "notes_on_the_results": {"notes": ["By Löwdin's projections, N1's p orbital along the axis of Vzz holds 1.49 electrons, and the two across it 1.11 each on average; N3's p orbital along the axis of Vzz holds 1.68 electrons, and the two across it 1.28 each on average; N5's p orbital along the axis of Vzz holds 1.47 electrons, and the two across it 1.08 each on average. These counts move charge from anions to cations, so they compare only between sites with like neighbours, and to about 0.03 electron. In our tests such counts followed large changes of a gradient, but not always those of about 10%.", "Where the asymmetry is near 1, Vzz's sign and axis say little."]}, "run_times": {"this_property": ["r²SCAN+rVV10 single point with electric field gradients (29 atoms, 175 k-points): 12 s on 16 vCPUs (AMD EPYC).", "r²SCAN+rVV10 single point (29 atoms, 175 k-points): 22 s on 16 vCPUs (AMD EPYC).", "Together these used 9.1 vCPU-minutes."]}}